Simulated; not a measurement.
{"formula": "MgGa2SiAs4", "space_group": "I-42m", "property": "point defect", "of": {"defect": "V on Mg's site"}, "method": {"name": "r²SCAN supercell at one k-point, searched from several starting structures in PBEsol, corrected for its size, and set against HSE06's band edges", "program": "VASP 6.6.1, with our DFT code for the band edges and the permittivity, and pydefect 0.10.1 for the correction", "known_error": "Twenty-nine levels of Ti to Cu, nearly all in tetrahedral semiconductors, were 0.2 eV from measured ones on average, but both in gaps of over 3.5 eV were 0.8 too high; formation energies were 0.5 eV off for Schottky and Frenkel pairs, nearly all in halides, and a like calculation of neutral oxygen vacancies was 0.8 eV off."}, "notes": ["Only the nearest neighbours are listed, so longer bonds may be left out.", "The remaining notes are on the crystal's structure and ground state.", "The gap in r²SCAN is typically 20 to 30% too narrow, by our tests."], "caution": "Some of these results are doubtful; see the notes after them.", "values": {"host_band_gap_eV": 1.55, "stable_charges": [1, 0], "further_charges_may_be_stable": true, "transition_levels": [{"charges": "+1/0", "above_valence_band_eV": 0.88, "below_conduction_band_eV": 0.67}], "formation_energy_with_fermi_level_at_valence_band_top_eV": {"+2": 0.9, "+1": 0.44, "0": 1.31, "-1": 3.13, "-2": 5.36}, "formation_energy_with_fermi_level_in_mid_gap_eV": 1.21, "growth_for_these_energies": {"favours_the_defect": "most", "chemical_potentials_from_elements_at_0_K_eV": {"V": -1.18, "Mg": -1.3}, "in_equilibrium_with": ["the phases into which the crystal would decompose, in its place", "solid MgSiAs₂ from the Materials Project", "solid SiAs (structure by analogy)", "solid VAs from the Materials Project"]}, "unpaired_electrons": {"+1": 2, "0": 3}, "capture_of_a_carrier": {"charge_before": 0, "captures": "hole", "zero_phonon_line_eV": 0.88, "relaxation_energy_eV": 0.21, "mean_phonon_energy_meV": 22, "huang_rhys_factor": 9.5, "classical_barrier_to_nonradiative_capture_eV": 0.54, "emission_peak_if_radiative_eV": 0.67, "emission_width_at_300_K_eV": 0.25}}, "structure": {"cell": {"a": 5.769, "c": 11.111}, "sites": [["Mg", "2a", 0, 0, 0], ["Ga", "4d", 0, 0.5, 0.25], ["Si", "2b", 0, 0, 0.5], ["As", "8i", 0.2341, 0.2341, 0.3751]], "relaxed_in": "r²SCAN", "starting_structure": "a calculated one from the Alexandria database"}, "ground_state": {"method": "r²SCAN", "program": "our DFT code", "energy_above_hull_meV_per_atom": 14, "magnetic_order": "none"}, "notes_on_the_results": {"notes": ["Charges from +3 to −3 were calculated, in a supercell of 48 atoms whose images lie 10.7 Å apart. There, at one mean-value k-point, away from Γ, VASP relaxed 35 defect structures with PBEsol, and then, with r²SCAN, the best at each charge that the defect held. A relaxation stops, often at its first step in the second functional, once it is predicted to gain under 4 meV more in the first or 8 meV in the second, and that gain is counted. One that runs out of steps may have up to 50 meV left. The size correction (after Kumagai and Oba) uses a static permittivity of 12.5.", "Aligned by the mean electrostatic potential, HSE06's valence-band top lies 0.19 eV below r²SCAN's, and its conduction-band bottom 0.19 eV above r²SCAN's, whose gap is 1.18 eV with the supercell's settings. Unless it is said below, a deep level stays put while those edges move, so its depth changes by that edge's shift.", "No negative state was found to be stable in the gap (though the crossing (0/−1) lies only 0.26 eV inside the conduction band).", "At a charge of +1, with two unpaired electrons and 87% of the atoms' spin on one V, it has 4 As at 2.50 Å, where Mg had 4 As at 2.58 Å. At a charge of 0, with three unpaired electrons and 88% of the atoms' spin on one V, it has 4 As at 2.50 to 2.54 Å, where Mg had 4 As at 2.58 Å.", "These energies put the crystal 14 meV per atom above its competing phases of other formulas, which is within the functional's error, so it is taken as level with them, which narrows the chemical potentials' range or fixes them.", "At a charge of 0 the defect can capture a hole from the valence-band top, which frees 0.88 eV. The atoms then move, by 3.1 amu^½ Å in mass-weighted distance, and give 0.21 eV to phonons, so the emission peaks at 0.67 eV. Of that relaxation, 0.04 eV is the correction for the cell's size, mostly for the ions' polarisation beyond it. The motion and its forces are only those within the cell. By the forces that set off that motion, the phonons' mean energy is 22 meV, and so the Huang–Rhys factor is 9.5. That makes the band 0.16 eV wide at half its height in the cold, and 0.25 eV at 300 K. The two states' parabolas cross 0.54 eV up, which is the classical barrier to capture without light. Any error in HSE06's gap passes into these energies. Stiff modes rule the phonons' mean energy, so the Huang–Rhys factor is a lower bound. This isn't the light of a transition within V's own d or f shells, which wasn't calculated. In our tests in GaN, this method's emission peaks were 0.15 to 0.9 eV too low.", "Where V has a partly filled d or f shell, its levels are less sure, since r²SCAN misplaces such a shell. At a charge of +3 a state with two unpaired electrons lay lowest in PBEsol, but had some of its charge in a band. So the one that was kept, with no unpaired electrons, may be an excited state, and that charge more stable than it seems.", "With the Fermi level at the valence-band top, the formation energy is 1.87 eV at a charge of +3. By these runs that charge is never stable, and in a larger cell the defect may not keep it."]}, "run_times": {"this_property": ["Our DFT code, r²SCAN single point (8 atoms, 75 k-points): 7 s on 4 vCPUs (AMD EPYC).", "Our DFT code, HSE06 single point with band energies (8 atoms, 75 k-points, bands at 2 k-points): 46 s on 16 vCPUs (AMD EPYC).", "Our DFT code, r²SCAN single point with band energies (8 atoms, 5×5×5 k-mesh, bands at 4 k-points): 8 s on 4 vCPUs (AMD EPYC).", "Our DFT code, r²SCAN DFPT Γ-point phonons, permittivity and Born charges with their ground state (8 atoms, 147 k-points, 8×8×8 k-mesh for the density and further k-points of its own for the field's response): 46 s on 16 vCPUs (AMD EPYC).", "pydefect, finite-size charge corrections, 40 runs: 2 to 3 s each on 4 vCPUs (AMD EPYC), summing to 81 s.", "Its runs, timed or not, include those on the perfect crystal, and any on an element, but not those behind its hull of competing phases."]}}